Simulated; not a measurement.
{"formula": "CrRh2Au", "space_group": "P4/mmm", "property": "magnetic ground state among collinear orders", "method": {"name": "r²SCAN", "program": "dft", "known_error": "On metals of V to Ni other than oxides and halides in our tests, it told rightly whether a magnet has a net moment or is an antiferromagnet in 82 of 96, made strong magnets' net moments 14% too large on average, and gave moments to 13 of 22 that have no magnetic order. Its competing phases and elements may have used any of our builds. Put on one zero, their energies agreed within 0.13 meV per atom in nine of ten, but about one magnetic run in fifty ended in another state."}, "notes": ["The moments are spins alone, and a site's is that within a sphere whose radius is about 0.4 of its atom's shortest bond.", "The values with spin–orbit coupling rest on a further run, with no atom moved and the spins started along c. All the others leave it out.", "r²SCAN puts the magnetic metals Cr, Fe and Co too low in energy beside many of their compounds, so one that has been made can seem unstable, most of all where that element is among its competing phases.", "Plain r²SCAN's moments in the antiferromagnetic metals that we tested were about right where the measured ones are large, but 1 to 2 μB too high where those are about 2 μB or less. Plain r²SCAN also gives moments, small or large, to many metals that have no magnetic order."], "caution": "Some of these results are doubtful; see the notes after them.", "values": {"magnetic_order": "antiferromagnetic", "kind_of_order_is_decided_in_this_method": true, "net_moment_μB_per_formula_unit": 0.0, "site_moments_μB": {"Cr": [2.58, -2.58]}, "with_spin_orbit": {"sizes_of_spin_moments_μB": {"Cr": 2.57}}, "without_it_on_the_same_k_points": {"sizes_of_spin_moments_μB": {"Cr": 2.58}}, "list_of_orders": [{"order": "the ground state's order (spins opposed in all of the Cr–Cr pairs at 2.73 Å and all at 7.79 Å)", "energy_meV_per_magnetic_atom": -261}, {"order": "spins opposed in all of the Cr–Cr pairs at 2.73 Å and none at 7.79 Å", "energy_meV_per_magnetic_atom": -221}, {"order": "spins opposed in half of the Cr–Cr pairs at 2.73 Å and all at 7.79 Å", "energy_meV_per_magnetic_atom": -135}, {"order": "parallel spins", "energy_meV_per_magnetic_atom": 0}]}, "structure": {"cell": {"a": 2.729, "c": 7.79}, "sites": [["Cr", "1a", 0, 0, 0], ["Rh", "2h", 0.5, 0.5, 0.2247], ["Au", "1b", 0, 0, 0.5]], "relaxed_in": "r²SCAN", "starting_structure": "a calculated one from the Alexandria database"}, "ground_state": {"method": "r²SCAN", "program": "dft", "energy_above_hull_meV_per_atom": 82}, "notes_on_the_results": {"notes": ["By their coarse meshes of k-points, the list's energies can be several meV off.", "Spins are opposed in all of the Cr–Cr pairs at 2.73 Å and in none at 3.86 Å. The spins form alternating (111) layers, 1.9 Å apart.", "This is the lowest state found from 15 collinear starts. The list's distances and energies, per Cr, are from rougher runs with fewer k-points, on one structure close to the final one. With the two compared states relaxed and with the full k-points, this state lies 212 meV per Cr below parallel spins. The list leaves out further states, from +20 up."]}}